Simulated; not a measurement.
{"formula": "Rb2Po", "space_group": "Fm-3m", "property": "refractive index and optical absorption", "method": {"name": "r²SCAN with spin–orbit coupling, by independent particles, with the shift that would give HSE06's gap without the coupling, and without excitons, local fields or phonons", "program": "dft", "known_error": "In our tests it missed 15 measured gaps of compounds of Tl, Pb or Bi by 0.4 eV on average, mostly too low, and eight refractive indices were 4% too high."}, "notes": ["Each transition is smeared by 0.1 eV, which limits how well an onset is placed.", "The remaining notes are on the crystal's structure and ground state.", "Nearly all the compounds of Po from which the hull is built are copies of like elements' compounds, so a missing competing phase is likelier than usual.", "Without spin–orbit coupling, the gap in r²SCAN+rVV10 of a compound of Pb, Bi or Po can be far wider than the real one, as it is in PbTe and Bi₂Te₃.", "With spin–orbit coupling a gap in r²SCAN+rVV10 is usually too narrow, so it needn't be nearer the real one than the gap without."], "caution": "Some of these results are doubtful; see the notes after them.", "structure": {"cell": {"a": 8.652}, "sites": [["Rb", "8c", 0.25, 0.25, 0.25], ["Po", "4a", 0, 0, 0]], "relaxed_in": "r²SCAN+rVV10", "starting_structure": "a guess, made by putting other elements into another crystal's structure, with its cell estimated from like compounds, by learned potentials and a fit to DFT's volumes"}, "values": {"refractive_index_at_long_wavelengths": 2.01, "electronic_permittivity": 4.03, "refractive_index_at_589_nm": 2.3, "abbe_number": null, "onset_of_direct_absorption_at_1_per_μm_eV": 1.83, "onset_above_band_gap_eV": 0.19, "onset_of_direct_absorption_at_10_per_μm_eV": 2.79, "direct_absorption_at_589_nm_per_μm": 4.7, "efficiency_of_an_ideal_solar_cell_0.5_μm_thick_by_direct_absorption_percent": 22.3}, "ground_state": {"method": "r²SCAN+rVV10", "program": "dft", "energy_above_hull_meV_per_atom": 9, "magnetic_order": "none"}, "notes_on_the_results": {"notes": ["Every transition is moved up by 0.29 eV, which without the coupling would make the least direct gap 2.37 eV, as in HSE06. The coupling narrows r²SCAN's least direct gap by 0.54 eV, to 1.54 eV, which the shift makes 1.83 eV. It narrows r²SCAN's band gap by 0.54 eV, and the same change turns the 2.18 eV in HSE06 into 1.64 eV.", "Up to 9 eV, the mean ε₂, smoothed by 0.1 eV, has peaks of 4.6 at 3.5 eV, 5.3 at 4.5 eV and 3.8 at 7.1 eV.", "Light of 589 nm lies above the direct gap, so the index there is the real part of a complex one, which we haven't tested and which can change fast with the wavelength. The index doesn't rise from 656 nm to 486, where it is 2.33 and 2.30, so it has no Abbe number.", "Sunlight (AM1.5G) offers 24.3 mA/cm² above the band gap of 1.64 eV, of which a film 500 nm thick on a mirror, with no reflection at its front, absorbs 18.1 by direct transitions. With only the radiative loss of a perfect absorber with that gap, a film's efficiency would be 22.3%.", "Without the coupling, by the same functional and shift, absorption would reach 1 per μm at 2.37 eV, which is 0.19 eV above its band gap of 2.18 eV; the index at 589 nm would be 2.16; a film's efficiency would be 13.4%.", "The remaining notes are on the crystal's structure and ground state.", "The crystal lies 9 meV per atom above another structure of this formula, one built by analogy with a form of Rb₂Te, in space group Pnma."]}, "run_times": {"this_property": ["r²SCAN single point, 2 runs (3 atoms): 3 s (4×4×4 k-mesh) and 3 s (6×6×6 k-mesh) on 4 vCPUs (AMD EPYC).", "r²SCAN single point with band energies, 2 runs (3 atoms, 4×4×4 k-mesh): 3 s (bands at 12 k-points) and 5 s (bands at 32 k-points) on 4 vCPUs (AMD EPYC).", "HSE06 single point (3 atoms, 4×4×4 k-mesh): 6 s on 16 vCPUs (AMD EPYC).", "r²SCAN+SOC single point with band energies (3 atoms, 4×4×4 k-mesh, with a search for the band edges over many further k-points): 13 s on 16 vCPUs (AMD EPYC).", "r²SCAN+SOC single point with independent-particle optics (3 atoms, 5×5×5 k-mesh, 30×30×30 k-mesh for the optics, 54 empty bands): 5.8 min on 16 vCPUs (AMD EPYC).", "r²SCAN single point with independent-particle optics (3 atoms, 5×5×5 k-mesh, 30×30×30 k-mesh for the optics, 27 empty bands): 29 s on 16 vCPUs (AMD EPYC).", "r²SCAN single point with independent-particle optics (3 atoms, 5×5×5 k-mesh, 27 empty bands, k·p interpolation between the k-points): 10 s on 4 vCPUs (AMD EPYC).", "Together these used 1.8 vCPU-hours."]}}